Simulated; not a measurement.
{"formula": "Sr6BiAl(BO3)6", "space_group": "R-3", "property": "surface energy and band edges", "of": {"face": "(3 1 -4 2)", "termination": "2 O, with O at 0.15 Å beneath it as cut"}, "method": {"name": "r²SCAN on a slab", "program": "dft"}, "notes": ["The cut breaks 17.5 Sr–O (2.50 to 2.87 Å), 2.5 B–O (1.36 to 1.39 Å), 1.3 Al–O (1.92 Å) and 1.3 Bi–O (2.36 Å) bonds per nm², for the two new faces together.", "The slab is bare and stoichiometric. A learned potential (PET-OMat) chose its cut and starting positions, from which r²SCAN relaxed it, with its middle held.", "The values leave out spin–orbit coupling.", "The remaining notes are on the crystal's structure and ground state.", "With spin–orbit coupling a gap in r²SCAN is usually too narrow, so it needn't be nearer the real one than the gap without."], "caution": "Some of these results are doubtful; see the notes after them.", "values": {"surface_energy_J_per_m2": null, "ionisation_energy_eV": null, "electron_affinity_eV": null}, "structure": {"cell": {"a": 12.234, "c": 9.146}, "sites": [["Sr", "18f", 0.0419, 0.472, 0.3039], ["Bi", "3a", 0, 0, 0], ["Al", "3b", 0, 0, 0.5], ["B", "18f", 0.0572, 0.1914, 0.2471], ["O", "18f", 0.0073, 0.2619, 0.1965], ["O", "18f", 0.0322, 0.866, 0.1572], ["O", "18f", 0.0386, 0.1485, 0.3896]], "relaxed_in": "r²SCAN", "starting_structure": "a calculated one from the Materials Cloud three-dimensional crystals database, as copied in the data set Massive Atomic Diversity", "slab": {"atoms": 256, "thickness_A": 19.8, "surface_cell": {"a": 7.69, "b": 20.78, "gamma": 88.8}}}, "ground_state": {"method": "r²SCAN", "program": "dft", "energy_above_hull_meV_per_atom": 0, "magnetic_order": "none"}, "notes_on_the_results": {"notes": ["More than 3.5 Å below the face, neighbouring atoms move 0.6 Å against each other as the slab relaxes, so it may no longer be a piece of this crystal. So its figures are unreliable, and none is given as a value.", "The remaining notes are on the crystal's structure and ground state.", "Without spin–orbit coupling, a wide gap in r²SCAN of an oxide of Bi is typically within about 10% of the measured edge of absorption."], "on_the_method": {"known_error": "None applies, since it gives no value."}}, "run_times": {"this_property": ["The learned potential PET-OMat, first guess at the structure, which DFT may not use (32 atoms): 13 s on 4 vCPUs (AMD EPYC).", "The learned potential PET-OMat, screening and relaxations of candidate slabs, 5 runs: from 11 s (at most 128 atoms) to 16 min (at most 128 atoms, 12 faces) on 16 vCPUs, summing to 47 min.", "r²SCAN relaxation in a fixed cell, 6 runs (cell with vacuum): from 1.9 min (160 atoms, 3 k-points, 8 steps) to 6.5 min (256 atoms, 3 k-points, 14 steps) on 16 vCPUs (AMD EPYC), summing to 21 min.", "r²SCAN single point, 12 runs: from 24 s (64 atoms, 24 k-points) to 6.6 min (96 atoms, 64 k-points, cell with vacuum) on 16 vCPUs, summing to 22 min.", "r²SCAN single point, 3 runs (32 atoms): from 30 s (30 k-points) to 46 s (48 k-points) on 4 vCPUs (AMD EPYC), summing to 1.8 min.", "r²SCAN single point with band energies, 3 runs (cell with vacuum): from 5.0 min (256 atoms, 3 k-points, bands at 11 k-points) to 5.5 min (192 atoms, 6 k-points, bands at 14 k-points) on 16 vCPUs (AMD EPYC), summing to 16 min.", "r²SCAN single point with band energies (32 atoms, 3×3×3 k-mesh, bands at 1 k-point): 18 s on 4 vCPUs (AMD EPYC).", "HSE06 single point with band energies (32 atoms, 3×3×3 k-mesh, bands at 3 k-points): 43 s on 16 vCPUs (AMD EPYC).", "HSE06 single point, 2 runs (128 atoms, 2 k-points, cell with vacuum): 18 to 31 min each on 32 vCPUs (AMD EPYC).", "Together these used 55 vCPU-hours.", "These runs were for 4 cuts of its faces together."]}}